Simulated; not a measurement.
{"formula": "Ag4Cu3F10", "space_group": "I4/mmm", "property": "dielectric response", "method": {"name": "PBEsol+U (U = 7 eV on Cu) perturbation theory, at 0 K, in its magnetic order", "program": "dft", "known_error": "In our tests of PBEsol on magnetic insulators, nearly all with a U, the electronic permittivity was typically 17% above the measured one (17 crystals, whose mean errors ran from 5 to 40%), and the static one typically 15% off, mostly too high, and at worst by about 43% (19, many measured at room temperature)."}, "notes": ["HSE06, or a U, can also open a gap in a crystal that is really a metal, and an insulator's response then doesn't apply to it.", "The indices and the reflectance, at normal incidence, hold well below the gap and above the vibrations, and the polarisability is by Clausius and Mossotti's relation. A single permittivity is a mean over directions, and the single index and the reflectance follow from the mean electronic permittivity. The principal indices are listed lowest first, and the birefringence is their spread.", "Tensors have x along a and y in the plane of a and b, and a Born tensor is that of the atom at its site's listed position, with a row for each direction of the field. An element's sites are numbered in the structure's order.", "The listed frequencies are harmonic, at Γ and transverse, with each degenerate set given once, and a negative one is imaginary. Stability away from Γ wasn't calculated.", "The remaining notes are on the crystal's structure and ground state.", "Without a U, r²SCAN can turn an insulating oxide or halide with moments into a metal.", "r²SCAN can give a metal moments that are too large, or that the real one lacks, and can choose the wrong order."], "caution": "Some of these results are doubtful; see the notes after them.", "values": {"static_permittivity": null, "electronic_permittivity": 3.51, "ionic_permittivity": null, "refractive_index": 1.87, "principal_refractive_indices": [1.846, 1.846, 1.924], "birefringence": 0.079, "reflectance_below_the_gap": 0.092, "electronic_polarisability_Å3_per_formula_unit": 23.9, "static_permittivity_tensor": null, "electronic_permittivity_tensor": [[3.41, 0, 0], [0, 3.41, 0], [0, 0, 3.7]], "born_charges_e": [{"site": "Ag1", "mean": 1.37, "tensor": [[1.38, 0, 0], [0, 1.38, 0], [0, 0, 1.33]]}, {"site": "Ag2", "mean": 1.56, "tensor": [[1.54, 0, 0], [0, 1.54, 0], [0, 0, 1.59]]}, {"site": "Cu1", "mean": 2.57}, {"site": "Cu2", "mean": 2.23, "tensor": [[2.16, 0, 0], [0, 2.16, 0], [0, 0, 2.35]]}, {"site": "F1", "mean": -1.36, "tensor": [[-0.95, 0, 0], [0, -1.96, 0], [0, 0, -1.18]]}, {"site": "F2", "mean": -1.33, "tensor": [[-1.0, 0, 0], [0, -1.0, 0], [0, 0, -1.99]]}, {"site": "F3", "mean": -1.14, "tensor": [[-0.96, 0, 0], [0, -0.96, 0], [0, 0, -1.51]]}, {"site": "F4", "mean": -1.3, "tensor": [[-1.36, 0, 0], [0, -1.6, 0], [0, 0, -0.94]]}], "infrared_active_frequencies_cm-1": [-11, 14, 32, 62, 75, 89, 113, 156, 170, 183, 197, 275, 374, 473, 486, 496], "permittivity_that_each_adds": null, "other_optical_frequencies_cm-1": [11, 21, 36, 67, 78, 103, 104, 106, 106, 106, 151, 173, 251, 470, 473, 528], "highest_polar_longitudinal_frequency_cm-1": 542}, "structure": {"cell": {"a": 3.969, "c": 27.581}, "sites": [["Ag", "4e", 0, 0, 0.2962], ["Ag", "4e", 0, 0, 0.4297], ["Cu", "2a", 0, 0, 0], ["Cu", "4e", 0, 0, 0.1432], ["F", "4c", 0, 0.5, 0], ["F", "4e", 0, 0, 0.0731], ["F", "4e", 0, 0, 0.2137], ["F", "8g", 0, 0.5, 0.1414]], "relaxed_in": "r²SCAN", "starting_structure": "a calculated one from the Alexandria database"}, "ground_state": {"method": "r²SCAN", "program": "dft", "energy_above_hull_meV_per_atom": 49, "magnetic_order": "ferromagnetic", "kind_of_order_is_decided_in_this_method": false}, "notes_on_the_results": {"notes": ["In r²SCAN the gap is under 0.3 eV, so the crystal was relaxed again in PBEsol+U, with a U of 7 eV on Cu. These results are for that crystal, and the structure that is given is the one from which it began. The new cell is 1.1% larger, and its gap on the k-mesh is 0.61 eV.", "The least direct gap is only 0.75 eV in PBEsol+U, whose gaps are usually too narrow, so the electronic permittivity and the figures that grow with it may be too large. In our tests r²SCAN's ε∞ was 7% above measurement in GaAs, but 29% in Cu₂O, whose band edge has d states.", "The static permittivity is too unsure to count as a result. A polar vibration, at 11i cm⁻¹, is too near zero to tell whether the crystal would distort, since for such a vibration a real frequency under 22 cm⁻¹ can't be told from an imaginary one. From the electrons and the real vibrations alone, the static permittivity would be 30.2 in the plane of a and b and 14.4 along c, with a mean of 24.9. That leaves out a polar vibration that came out imaginary or at zero, so a real crystal's value may be far higher for a field along that vibration's dipole.", "The lowest optical vibration's kinetic energy is 42% Ag, 41% F and 17% Cu, and the highest one's 80% F and 20% Cu.", "By site, the lowest vibration's kinetic energy is 41% Ag2, 16% F1, 13% F2 and 11% Cu1.", "The crystal has no gap in r²SCAN, and a separate run found one of 0.79 eV in HSE06.", "With so narrow a gap the electronic permittivity can be far off.", "The structure's symmetry forbids piezoelectricity.", "The remaining notes are on the crystal's structure and ground state.", "The magnetic order is undecided, since the lowest states are too close to rank with confidence.", "The Cu ions lie on a symmetry axis and, by a rough count from the net moment, may have their d level partly filled, and no run started from a Jahn–Teller distortion that alternates from ion to ion. So r²SCAN could have missed a gap that needs such a distortion, or an order of the orbitals or charges."]}, "run_times": {"this_property": ["PBEsol+U single point, 5 runs (17 atoms, spin-polarised): from 5 s (25 k-points, light settings) to 24 s (49 k-points) on 4 vCPUs, summing to 79 s.", "PBEsol+U search for the lowest filling of the orbitals, 2 runs (17 atoms, 25 k-points, spin-polarised, light settings): 6 s to 3.6 min each on 4 vCPUs (AMD EPYC).", "PBEsol+U relaxation, 2 runs (17 atoms, spin-polarised): 13 s (243 k-points, 2 steps) and 16 s (100 k-points, 9 steps) on 16 vCPUs (AMD EPYC).", "PBEsol+U single point with band energies, 2 runs (17 atoms, 243 k-points, spin-polarised): 9 s (bands at 22 k-points) and 28 s (bands at 78 k-points) on 16 vCPUs.", "PBEsol+U DFPT Γ-point phonons, permittivity and Born charges with their ground state (17 atoms, 243 k-points, further k-points of its own for the field's response, spin-polarised): 5.1 min on 16 vCPUs (AMD EPYC).", "Together these used 2.0 vCPU-hours."]}}